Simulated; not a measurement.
{"formula": "Rb2WO4", "space_group": "C2/m", "property": "point defect", "of": {"defect": "Ta on W's site"}, "method": {"name": "DD-RSH-CAM supercell at one k-point, with the atoms held where r²SCAN left them after a search in PBEsol, and corrected for its size", "program": "VASP 6.6.1, with our DFT code for the band gap and the permittivities, and pydefect 0.10.1 for the correction", "known_error": "Four deep acceptors' levels were 0.4 to 1.2 eV deeper than measured."}, "notes": ["Charges from +3 to −1 were calculated, in a supercell of 56 atoms whose images lie 10.1 Å apart. There, at one mean-value k-point, away from Γ, VASP relaxed 20 defect structures with PBEsol, and then, with r²SCAN, the best at each charge that the defect held. A relaxation stops, often at its first step in the second functional, once it is predicted to gain under 4 meV more in the first or 8 meV in the second, and that gain is counted. One that runs out of steps may have up to 50 meV left. The size correction (after Kumagai and Oba) uses a static permittivity of 5.0 to 8.0 by axis.", "Where Ta has a partly filled d or f shell, its levels are less sure, since its structures and spins come from semilocal functionals, and a hybrid too can misplace such a shell.", "This Ta has no valence electron left to give once the defect's charge is −1, so at +1 the further holes are on the host's atoms. Only the nearest neighbours are listed, so longer bonds may be left out.", "Spin–orbit coupling is left out, though it is strong in the 5d shell of Ta, so any level or spin that involves that shell is less sure.", "The remaining notes are on the crystal's structure and ground state.", "In a wide-gap oxide of Ti, V, Nb, Ta, Mo or W, the gap in r²SCAN is typically 0 to 15% below the measured edge of absorption, by our tests."], "caution": "Some of these results are doubtful; see the notes after them.", "structure": {"cell": {"a": 12.874, "b": 6.27, "c": 7.874, "beta": 115.82}, "sites": [["Rb", "4i", 0.0104, 0, 0.2368], ["Rb", "4i", 0.3444, 0, 0.2553], ["W", "4i", 0.3257, 0, 0.7774], ["O", "4i", 0.1746, 0, 0.6258], ["O", "4i", 0.4097, 0, 0.6472], ["O", "8j", 0.1421, 0.2681, 0.0782]], "relaxed_in": "r²SCAN", "starting_structure": "a measured one from the Crystallography Open Database"}, "values": {"host_band_gap_eV": 8.74, "stable_charges": [1, -1], "further_charges_may_be_stable": true, "transition_levels": [{"charges": "+1/-1", "above_valence_band_eV": 3.82, "below_conduction_band_eV": 4.93}]}, "ground_state": {"method": "r²SCAN", "program": "our DFT code", "energy_above_hull_meV_per_atom": 0, "magnetic_order": "none"}, "notes_on_the_results": {"notes": ["VASP then ran DD-RSH-CAM on five of the defect's structures and on the perfect cell, with the atoms held. Those are the states that were stable in r²SCAN or might become so, with any other spin that lay lowest in PBEsol but that neither of the two could hold, and the hybrid hasn't tested any other charge. The valence-band top is the perfect cell's highest level, moved by r²SCAN's step from its k-point to the true top, and the gap of 8.7 eV is DD-RSH-CAM's by our DFT code. These values leave out spin–orbit coupling, which hardly changes the ground state's gap. DD-RSH-CAM's share of exact exchange falls from 100% at short range to 39% at long range, which is the inverse of the crystal's electronic permittivity, and is half way between at 0.4 Å. Where a band edge is made of d levels whose shell isn't full, DD-RSH-CAM's gap can be far too wide: by 1 to 3 eV in the monoxides from MnO to NiO (Liu et al., 2020, J. Phys.: Condens. Matter 32, 015502). In our tests it is 0.7 eV too wide in TiO₂, whose shell is empty, and in LiCoO₂, whose cobalt has no moment, it is 6.5 eV where HSE06 gives 4.2.", "A charge of +2 isn't counted, since in r²SCAN the last carrier at +2 lies on the host, and is repelled by the defect.", "As the Fermi level rises through the gap, the defect's charge seems to go from +2 to +1, then −1. (+2/+1) isn't settled, and came out 2.10 eV above the valence-band top and 6.65 eV below the conduction-band bottom. (+1/−1) lies 3.82 eV above the valence-band top and 4.93 eV below the conduction-band bottom. It takes more than one electron at once (negative U), and there the charge 0 lies 0.18 eV higher.", "Counting from the valence-band top, the study from r²SCAN's energies, in HSE06's gap of 6.2 eV, has (+2/+1) at 0.31 eV; (+1/0) unsettled at 1.08 eV; (0/−1) at 2.53 eV. That puts (+2/+1) 5.86 eV and (0/−1) 3.65 eV below HSE06's conduction-band bottom. That study's energy at a charge of 0 isn't plain r²SCAN's, whose self-interaction tends to spread a carrier. The trapped hole's energy is taken from its orbital, as calculated in the same structure without that carrier. Not all of that study's levels are settled.", "At a charge of −1, it has 4 O at 1.86 Å, where W had 4 O at 1.78 Å. At a charge of +1, it has 5 O at 1.80 to 2.05 Å, where W had 4 O at 1.78 Å, and lies 0.9 Å off the site, and 2 O atoms have moved 1.1 to 1.3 Å off their sites, and two O have formed a bond of 1.52 Å. At a charge of +2, with one unpaired electron and 95% of the atoms' spin on two O, it has 5 O at 1.78 to 2.14 Å, where W had 4 O at 1.78 Å, and lies 0.9 Å off the site, and 2 O atoms have moved 1.2 to 1.3 Å off their sites, and two O have formed a bond of 1.38 Å.", "At a charge of 0, DD-RSH-CAM leaves a force of 2.6 eV/Å, net of any in the perfect cell, on an atom of a localised state that misses being stable by 0.18 eV, so that state might gain up to some tenths of an eV by relaxing. With self-interaction taken out, the study in r²SCAN traps a hole 2.53 eV from the valence-band top, at a charge of 0. Methods can differ by half an eV or more on such a carrier, even on one structure."]}, "run_times": {"this_property": ["Our DFT code, r²SCAN DFPT permittivity and Born charges with their ground state (14 atoms, 36 k-points, further k-points of its own for the field's response): 13 s on 16 vCPUs (AMD EPYC).", "Our DFT code, RPA@r²SCAN dielectric matrix at one q-point with its ground state (14 atoms, 3 k-points, 1,193 empty bands, 150 eV screening cutoff): 26 s on 16 vCPUs (AMD EPYC).", "Our DFT code, DD-RSH-CAM single point (14 atoms, 3×3×3 k-mesh): 55 s on 16 vCPUs (AMD EPYC).", "Our DFT code, DD-RSH-CAM's screened stand-in single point with band energies (14 atoms, 3×3×3 k-mesh, bands at 3 k-points): 85 s on 16 vCPUs (Intel Xeon).", "Our DFT code, r²SCAN single point (14 atoms, 36 k-points): 11 s on 4 vCPUs (Intel Xeon Platinum 8259CL).", "Our DFT code, HSE06 single point with band energies (14 atoms, 3×3×3 k-mesh, bands at 3 k-points): 88 s on 16 vCPUs (Intel Xeon).", "Our DFT code, r²SCAN single point with band energies (14 atoms, 75 k-points, bands at 4 k-points): 16 s on 4 vCPUs (Intel Xeon 6975P-C).", "Our DFT code, r²SCAN DFPT Γ-point phonons, permittivity and Born charges with their ground state (14 atoms, 36 k-points, further k-points of its own for the field's response): 51 s on 4 vCPUs (Intel Xeon 6975P-C).", "pydefect, finite-size charge corrections, 31 runs: 1 to 3 s each on 4 vCPUs, summing to 63 s.", "Its runs, timed or not, include those on the perfect crystal, and the semilocal search for the defect's structures."]}}